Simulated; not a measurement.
{"formula": "LaCuHf2N4", "space_group": "Cmcm", "property": "band gap", "method": {"name": "HSE06, without phonons or spin–orbit coupling, but for the values that name the coupling", "program": "dft", "known_error": "In our tests on nine compounds of Cu with an early transition metal, HSE06 was usually too wide, by 0.3 eV on average, and in two such oxides of Ag it was within 0.25."}, "notes": ["HSE06's band edges were sought on its k-mesh, at points where the ground state's bands lie at or near their edges, and where its own levels pointed to a narrower gap. So a place that symmetry doesn't fix is usually taken from those bands, and is only rough.", "The change that spin–orbit coupling makes to the gap is from HSE06 made self-consistent with it.", "Coordinates of k are in the reciprocal axes of the conventional cell."], "structure": {"cell": {"a": 3.302, "b": 10.955, "c": 11.208}, "sites": [["La", "4c", 0, 0.1028, 0.25], ["Cu", "4c", 0, 0.8375, 0.25], ["Hf", "8f", 0, 0.3657, 0.0556], ["N", "4a", 0, 0, 0], ["N", "4c", 0, 0.4417, 0.25], ["N", "8f", 0, 0.2634, 0.6051]], "relaxed_in": "r²SCAN", "starting_structure": "a calculated one from the Alexandria database"}, "values": {"band_gap_eV": 1.01, "gap_type": "indirect", "valence_top_at": "Γ", "conduction_bottom_at": "near k = (0, 0.75, 0)", "least_direct_gap_eV": 1.07, "least_direct_gap_at": "near k = (0, 0.75, 0)", "band_gap_with_spin_orbit_eV": 1.01, "least_direct_gap_with_spin_orbit_eV": 1.07}, "ground_state": {"method": "r²SCAN", "program": "dft", "energy_above_hull_meV_per_atom": 38, "band_gap_eV": 0.43, "band_gap_with_spin_orbit_eV": 0.43, "magnetic_order": "none"}, "run_times": {"this_property": ["HSE06 single point with band energies, 2 runs (16 atoms, bands at 2 k-points): 17 s (24 k-points) and 39 s (96 k-points) on 16 vCPUs (AMD EPYC).", "HSE06+SOC single point with band energies (16 atoms, 24 k-points, bands at 2 k-points): 53 s on 32 vCPUs (AMD EPYC).", "Together these used 43 vCPU-minutes."]}}